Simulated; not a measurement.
{"formula": "Ga2S3", "space_group": "P2_1/c", "property": "Bader charges", "method": {"name": "r²SCAN, with Bader's analysis of the density", "program": "our DFT code", "known_error": "In our tests on over 100 crystals, our DFT code's and VASP's mean charges of an element differed by 0.01 e in the median, and by about 0.3 e at most, in perchlorates, where our DFT code's match a calculation with all the electrons."}, "notes": ["A Bader charge is not an oxidation state: in a salt it's usually smaller, and in an alloy it also counts how the atoms share the space.", "Our own script averages the atoms' charges, and gives any maximum of the density on a bond between two like atoms of a non-metal or metalloid to those atoms.", "The remaining notes are on the crystal's structure and ground state.", "The gap in r²SCAN is typically 20 to 30% too narrow, by our tests."], "caution": "The crystal's structure or ground state is in some doubt; see the notes after the results.", "values": {"mean_charges_e": {"Ga": 1.32, "S": -0.88}, "mean_basin_volumes_Å3": {"Ga": 12.9, "S": 30.4}}, "structure": {"cell": {"a": 6.409, "b": 7.224, "c": 11.891, "beta": 121.37}, "sites": [["Ga", "4e", 0.0171, 0.1963, 0.4475], ["Ga", "4e", 0.2999, 0.5692, 0.8607], ["S", "4e", 0.0671, 0.1053, 0.6462], ["S", "4e", 0.2559, 0.5845, 0.6636], ["S", "4e", 0.3918, 0.2274, 0.4616]], "relaxed_in": "r²SCAN", "starting_structure": "a calculated one from the Alexandria database"}, "ground_state": {"method": "r²SCAN", "program": "our DFT code", "energy_above_hull_meV_per_atom": 58, "magnetic_order": "none"}, "notes_on_the_results": {"notes": ["The remaining notes are on the crystal's structure and ground state.", "The crystal lies 58 meV per atom above another structure of this formula, a measured one (COD 8101056) in space group Cc."]}, "run_times": {"this_property": ["Our DFT code, r²SCAN single point with Bader charges (20 atoms, 90 k-points): 14 s on 16 vCPUs (AMD EPYC)."]}}